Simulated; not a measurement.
{"title": "Selective deposition: a molecule's loss from a full layer of triazole [1,2,4-triazole] on amorphous HfO₂ with 6.7 OH per nm², by heat", "notation": "A star marks what is bound to the surface. Where an atom or a bond is called the face's, it may be the layer's.", "scope": "Only a few sorts of loss were searched, and “the by-product” is whatever leaves the layer. The molecule's going back as it came isn't among them. A step that takes a proton of the face's was tried only for a molecule with one nearby. What leaves may be another tautomer than the inhibitor's.", "series": [{"series": "Selective deposition: a molecule's loss from a layer of triazole [1,2,4-triazole] on each surface, by heat", "what_changes": "the surface"}, {"series": "Selective deposition: a molecule's loss from a layer of each inhibitor on amorphous HfO₂ with 6.7 OH per nm², by heat", "what_changes": "the inhibitor"}], "method": {"slab": "The slab was cut from a glass that the learned potential PET-MAD-S 1.6 quenched from the melt, and that r²SCAN+rVV10 relaxed to zero stress. Its lower part is held, and carries three split water molecules. That potential placed the water, and annealed the slab, and r²SCAN+rVV10 then chose among several forms. It carries a layer of C₂H₂N₃ from triazole, held by N–Hf bonds, in place of some of the face's OH (triazole + OH* → C₂H₂N₃* + H₂O), with 5 in the cell, or 4.2 per nm². Learned potentials proposed that packing, and it's full by our own criterion. For each sort of loss up to three molecules were tried, from the half that the potential finds better held (or the nearest pairs, for a disulfide), and the easiest is given. A weaker one may go sooner, and the last ones later. For this record DFT relaxed all but the 49 held atoms of the slab's 130 (Hf₂₈C₁₀H₁₉N₁₅O₅₈), in a periodic cell of 11.05 by 10.82 Å at 92° (1.19 nm²) that is 30 Å high.", "dft": "Plane-wave PAW DFT, with a cutoff of 540 eV (around which the plane waves fade out), the Γ point alone, Gaussian smearing of 0.01 eV and a dipole correction. Each gas is one molecule in a box, at the same cutoff. Structures were converged on r²SCAN+rVV10's own forces, to 0.03 eV/Å unless a doubt says otherwise, by our optimiser, in which a learned potential only chooses the next point. Each energy is then a single point with a search for lower electronic states, magnetic ones included. The values in HSE06-D3(BJ), optB88-vdW, rev-vdW-DF2 and ωB97M-V are such single points on r²SCAN+rVV10's structures, and not those methods' own minima or saddles.", "search_for_reactions": "The sorts of reaction were chosen by rule, from the molecule's groups and the face's sites. Each was searched with the potential PET-MAD (PET-MAD-S 1.6, learned from r²SCAN without spin), with D3(BJ) added, from many conformers at a few sites of each kind, by climbing from half-made bonds and by driving them. DFT followed the likeliest paths of the likeliest sorts, going by their tops and by how firmly their products are held. A product is its own path's, and a lower one may lie at another site. A saddle has a negative curvature in DFT, and was followed down on both sides. No barrier was searched for between the layer and a path's own start. A lower path, or another reaction altogether, may exist.", "warnings": "The optimiser's points go through the program's interface for dynamics, which can warn of a trajectory's energy whenever the search jumps to an unrelated structure. A real change of electronic state at a given structure shows against its single point, and is then listed as a doubt.", "states": "All of these are r²SCAN+rVV10's, unless a key names another method. An atom's number is its place in the cell, and a bonded neighbour is any atom within about 1.3 times the sum of the covalent radii, which at a saddle can be a mere contact. Energies count from the surface before the step, with any arriving gas far away. An imaginary wavenumber is from DFT's curvature along a direction that the optimiser's model gave, so its size is a lower limit. A slab's gap and edges are those of the whole thin slab at its k-points, surface states and underside included, so they aren't the material's own. Where a molecule has no bound empty level, its LUMO is a state of its box. The dipole is the whole cell's, and is positive where its positive end is on top. Lists of vibrations hold the other atoms still, and so can give a smaller imaginary one. Positions are those of the molecule and the atoms that hold it, with the vacuum along +z."}, "known_errors": ["This method's transition states missed our check against measurements: r²SCAN+rVV10 put 18 of 19, mostly of small molecules on silicon and metals, lower against the gas than experiments do, and was off by 0.38 eV on average (76% of their mean size, or 3.7 decades in a rate at 250 °C), and rev-vdW-DF2 by 0.30 eV (59%). A second check judged r²SCAN+rVV10's mean errors by pass marks that we fixed beforehand. Its measurements are mostly of small molecules, and its desorptions mostly of weakly bound ones, near 200 K. The 55 free-energy barriers to desorption from metals were 22% off, mostly too high, which passes, but is no better than guessing one value for all (rev-vdW-DF2 was 30% off, mostly too low, and misses). Without Au and Ag r²SCAN+rVV10's error is 32%, which would miss. The 31 on bare oxides and graphite were 18% off, which passes (rev-vdW-DF2 was 29% off, and misses). The 20 prefactors of desorption were 1.5 decades off, mostly too high, which only just passes, but is no better than guessing one value for all. The 16 free-energy barriers to a first reaction on metals were 26% off, mostly too low, which misses (rev-vdW-DF2 was 26% off, mostly too low, and misses). The 14 free-energy barriers to a layer's decomposition on metals were 51% off, mostly too high, which misses, and is no better than guessing one value for all (rev-vdW-DF2 was 50% off, and misses). The worst was four times too high, in a perfect layer that left its fragments no free site, and 3 more layers gave no value. The 10 chances that a precursor reacts at a collision were 4.2 decades off, too high in 8, which misses, and is no better than guessing one value for all (rev-vdW-DF2 was 4.0 decades off, too high in 8, and misses). About half of those references are our estimates from the dose that saturates a face, whereas the calculation is for its best site. The 12 chances that H₂ or CH₄ reacts at a collision with a metal were 1.6 decades off, too high in 12, which passes (rev-vdW-DF2 was 1.0 decades off, too high in 10, and passes). The 43 full layers' densities were 27% off, which misses. On metals the outcome was right for 42 of 43 molecules that react on heating, and 18 of 27 that leave whole, which misses. Another 5 of its slowest cases hadn't ended. No rate was checked for a precursor of Mo, Ru or Hf, on a native oxide, or for any precursor on a layer.", "Outside the rates, energies are electronic ones, extrapolated to no smearing, with no zero-point, thermal or entropy terms and no spin–orbit coupling. They hold for this slab and coverage, and the slab's size wasn't varied for this case.", "The layer is one small, perfect patch, and its neighbours' rearranging adds noise to every energy. A molecule beside a gap, a step or an earlier loss may go much sooner. One that has made further bonds to the face or to its neighbours, which this layer leaves out, may go much later.", "These are calculated steps on ideal slabs, and no forecast of whether or where a film grows, even where the methods agree. A rule that we built on such steps called 22 of 50 published cases of selective deposition rightly (44%), where always saying “no selectivity” gets 25."], "doubts": ["This is one patch of 1.2 nm² of one glass, whose sites differ from each other and from other patches'.", "Some of these results are doubtful; see the notes after them."], "reactions": [{"sort": "leaving with a proton of the face's", "equation": "C₂H₂N₃* + H* → triazole", "reacting_bonds": {"where_the_path's_search_began": "with the proton of an OH bonded to three Hf, for the second molecule that was tried", "bonds_to_form": ["H93–N127"], "bonds_to_break": ["O92–H93"], "bonds_free_to_break_or_stay": ["N125–Hf72", "N127–Hf78", "N128–Hf62"]}, "outcome": "One saddle was found on the path.", "doubts": ["Some of these results are doubtful; see the notes after them."], "values": [{"quantity": "energy of the highest saddle, from the surface before it", "eV": {"r²SCAN+rVV10": 1.21, "HSE06-D3(BJ)": 1.13, "optB88-vdW": 1.11, "rev-vdW-DF2": 1.07, "ωB97M-V": 1.42}, "agreement": "The slab's 5 methods with dispersion agree on the sign, and span 0.35 eV, or 29% of r²SCAN+rVV10's value."}, {"quantity": "reaction energy with all the products on the surface, from the surface before it", "eV": {"r²SCAN+rVV10": 0.36, "HSE06-D3(BJ)": 0.28, "optB88-vdW": 0.18, "rev-vdW-DF2": 0.2, "ωB97M-V": 0.4}, "agreement": "The slab's 5 methods with dispersion agree on the sign, and span 0.22 eV, or 61% of r²SCAN+rVV10's value."}, {"quantity": "reaction energy with the by-product in the gas, from the surface before it", "eV": {"r²SCAN+rVV10": 1.97, "HSE06-D3(BJ)": 1.89, "optB88-vdW": 1.8, "rev-vdW-DF2": 1.6, "ωB97M-V": 2.17}, "agreement": "The slab's 5 methods with dispersion agree on the sign, and span 0.57 eV, or 29% of r²SCAN+rVV10's value."}, {"quantity": "desorption energy of the by-product, which includes the surface's relaxation afterwards, with no barrier searched for", "eV": {"r²SCAN+rVV10": 1.61, "HSE06-D3(BJ)": 1.6, "optB88-vdW": 1.63, "rev-vdW-DF2": 1.41, "ωB97M-V": 1.77}, "agreement": "The slab's 5 methods with dispersion agree on the sign, and span 0.36 eV, or 22% of r²SCAN+rVV10's value."}], "states": [{"state": "the path's start", "is": "a minimum", "energy_eV": 0.11, "lengths_Å": {"H93–N127": 2.98, "O92–H93": 0.97, "N125–Hf72": 2.7, "N127–Hf78": 2.46, "N128–Hf62": 2.38}, "other_bonds_since_the_reactants": "O70–H94 formed, and O44–H94 parted"}, {"state": "the saddle", "is": "a saddle", "energy_eV": 1.21, "lengths_Å": {"H93–N127": 1.27, "O92–H93": 1.31, "N125–Hf72": 3.42, "N127–Hf78": 2.68, "N128–Hf62": 2.46}, "angles_deg": {"O92–H93–N127": 158, "Hf78–N127–H93": 58}, "imaginary_wavenumber_per_cm": 1221, "bonded_neighbours_Å": {"Hf62": "O77 2.01, O42 2.02, O61 2.04, O79 2.15, O53 2.16, O54 2.25, N128 2.46", "Hf72": "O59 1.96, O75 2.05, O76 2.05, O63 2.06, O66 2.23, O67 2.35", "Hf78": "O51 2.05, O74 2.06, O77 2.07, O65 2.10, O92 2.13, O53 2.18, H93 2.29, N127 2.68", "O92": "Hf55 2.08, Hf78 2.13", "H93": "N127 1.27, Hf78 2.29", "N125": "C126 1.33, C124 1.35", "N127": "H93 1.27, C126 1.34, N128 1.39, Hf78 2.68", "N128": "C124 1.32, N127 1.39, Hf62 2.46"}, "bader_charges_e": {"Hf62": 2.69, "Hf72": 2.69, "Hf78": 2.68, "O92": -1.33, "H93": 0.57, "N125": -1.21, "N127": -0.91, "N128": -0.85}, "gap_eV": {"r²SCAN+rVV10": 4.16, "HSE06-D3(BJ)": 5.25}, "dipole_e_Å": -0.34, "other_bonds_since_the_reactants": "O70–H94 formed, and O44–H94 and Hf73–O92 parted"}, {"state": "the path's end", "is": "a minimum", "energy_eV": 0.36, "lengths_Å": {"H93–N127": 1.01, "O92–H93": 3.5, "N125–Hf72": 2.46, "N127–Hf78": 3.87, "N128–Hf62": 3.55}, "bonded_neighbours_Å": {"Hf62": "O42 1.99, O61 2.01, O77 2.03, O53 2.11, O79 2.16, O54 2.18", "Hf72": "O59 2.01, O63 2.05, O76 2.06, O75 2.08, O66 2.22, O67 2.52, N125 2.46", "Hf78": "O51 2.03, O74 2.06, O65 2.10, O77 2.11, O92 2.18, O53 2.23", "O92": "Hf55 2.03, Hf78 2.18, Hf73 2.25", "H93": "N127 1.01", "N125": "C126 1.33, C124 1.37, Hf72 2.46", "N127": "H93 1.01, C126 1.34, N128 1.36", "N128": "C124 1.31, N127 1.36"}, "bader_charges_e": {"Hf62": 2.66, "Hf72": 2.71, "Hf78": 2.67, "O92": -1.34, "H93": 0.48, "N125": -1.29, "N127": -0.86, "N128": -0.71}, "gap_eV": {"r²SCAN+rVV10": 4.17, "HSE06-D3(BJ)": 5.27}, "dipole_e_Å": -0.18, "other_bonds_since_the_reactants": "O70–H94 formed, and O44–H94 parted"}, {"state": "the surface after the step", "is": "a minimum", "bonded_neighbours_Å": {"Hf62": "O42 1.99, O61 2.01, O77 2.02, O53 2.11, O79 2.18, O54 2.18", "Hf72": "O59 1.95, O76 2.03, O63 2.05, O75 2.08, O66 2.24, O67 2.37", "Hf78": "O51 2.03, O74 2.08, O65 2.11, O77 2.13, O92 2.19, O53 2.26, O80 2.70", "O92": "Hf55 2.03, Hf78 2.19, Hf73 2.21"}, "bader_charges_e": {"Hf62": 2.66, "Hf72": 2.68, "Hf78": 2.68, "O92": -1.33}, "gap_eV": {"r²SCAN+rVV10": 4.21, "HSE06-D3(BJ)": 5.31}, "band_edges_from_the_vacuum_eV": {"r²SCAN+rVV10": {"highest_filled": -7.09, "lowest_empty": -2.89}, "HSE06-D3(BJ)": {"highest_filled": -7.76, "lowest_empty": -2.46}}, "dipole_e_Å": -0.38, "other_bonds_since_the_reactants": "O70–H94 formed, and O44–H94 parted"}, {"state": "the leaving gas", "is": "a molecule of C₂H₃N₃", "lengths_Å": {"H93–N127": 1.01}, "bonded_neighbours_Å": {"H93": "N127 1.01", "N125": "C126 1.32, C124 1.36", "N127": "H93 1.01, C126 1.34, N128 1.35", "N128": "C124 1.32, N127 1.35"}, "bader_charges_e": {"H93": 0.45, "N125": -1.18, "N127": -0.85, "N128": -0.7}, "homo_lumo_gap_eV": {"r²SCAN+rVV10": 6.06, "HSE06-D3(BJ)": 6.97}}], "vibrations_at_its_top": {"method": "r²SCAN+rVV10, harmonic, with imaginary wavenumbers written as negative", "moving_atoms": "C2H4N3O3", "zero_point_energy_less_the_reactants_eV": -0.15, "wavenumbers_per_cm": [3227, 3223, 2834, 1539, 1509, 1484, 1380, 1312, 1280, 1247, 1196, 1181, 1087, 1016, 962, 939, 930, 908, 695, 683, 674, 574, 544, 475, 455, 388, 357, 335, 268, 245, 202, 164, 152, 115, 68, -1219]}, "positions_Å": {"the saddle": "O42 10.32 5.05 12.65; O53 11.03 3.12 14.15; O54 11.37 6.94 13.92; Hf55 15.24 5.14 17.07; O59 6.94 -0.35 13.56; O61 8.31 4.72 14.73; Hf62 10.32 5.10 14.67; O63 8.86 1.73 14.20; O66 6.61 2.02 15.05; O67 8.18 -2.12 14.90; Hf72 7.90 0.20 15.17; O75 9.88 -0.30 15.33; O76 6.48 0.14 16.65; O77 12.14 5.08 15.53; Hf78 12.98 3.23 15.11; O79 9.47 6.80 15.65; O92 13.83 3.61 17.02; H93 12.56 3.52 17.34; C124 9.22 3.04 17.07; N125 9.57 1.87 17.64; C126 10.90 1.99 17.74; N127 11.35 3.15 17.24; N128 10.24 3.85 16.78; H129 8.20 3.31 16.82; H130 11.56 1.25 18.17", "the surface after the step": "O42 10.29 5.04 12.59; O51 14.95 2.86 14.51; O53 11.02 3.14 14.19; O54 11.42 6.85 13.92; Hf55 15.35 5.06 17.01; O59 6.93 -0.36 13.53; O61 8.35 4.71 14.76; Hf62 10.32 5.09 14.58; O63 8.86 1.76 14.24; O65 13.10 4.12 13.21; O66 6.53 2.03 15.02; O67 8.18 -2.11 14.89; Hf72 7.85 0.23 15.15; Hf73 15.89 1.76 16.04; O74 12.62 1.25 15.13; O75 9.85 -0.28 15.37; O76 6.50 0.18 16.67; O77 11.92 4.95 15.79; Hf78 13.07 3.28 15.14; O79 9.50 6.81 15.63; O80 14.40 5.62 15.42; O92 14.47 3.24 16.83"}, "notes_on_the_results": {"doubts": ["By the path's start, O44–H94 parted too. The energies include that."]}}], "rates": {"about": "Rates are by transition-state theory, from each named method's energies on r²SCAN+rVV10's structures, with a value for each temperature. The spread is the range of the methods' logarithms. rev-vdW-DF2 and optB88-vdW are close kin, so their agreement shows little. Gases are ideal, with their translation, rigid rotation, symmetry number and spin. Calculated vibrations are r²SCAN+rVV10's harmonic ones, of the whole molecule and of the surface's light atoms that it engages. A small imaginary one counts as real, and any under 50 cm⁻¹ is raised to that. Every site is taken to cover 0.2 nm², to match the calculated one, to ignore its neighbours and to trap each molecule that strikes it while it's empty. Desorption follows from that by detailed balance. “At once” marks a constant over kT/h, about 10¹³ s⁻¹, where this theory fails and no spread is given. A reaction's rate is how fast an unreacted site is converted for good, if that were its only reaction. A layer's group that leaves as a molecule counts as lost only once it's in the gas. Tunnelling, other conformers and a weakly bound molecule's free gliding are left out, so the spread isn't the whole error. These are single steps on an ideal face, and not rates of growth.", "celsius": [150, 250, 350, 450], "reactions": [{"equation": "C₂H₂N₃* + H* → triazole", "vibrations": "calculated", "over_its_transition_state": {"log10_prefactor_per_second_at_250_C": 13.7, "arrhenius_activation_energy_eV_at_250_C": {"r²SCAN+rVV10": 1.09, "rev-vdW-DF2": 0.95, "optB88-vdW": 0.99, "HSE06-D3(BJ)": 1.01, "ωB97M-V": 1.3}, "log10_rate_constant_per_second": {"r²SCAN+rVV10": [0.8, 3.2, 4.9, 6.1], "rev-vdW-DF2": [2.4, 4.6, 6.0, 7.1], "optB88-vdW": [2.0, 4.2, 5.7, 6.8], "HSE06-D3(BJ)": [1.6, 3.9, 5.5, 6.7], "ωB97M-V": [-1.7, 1.2, 3.2, 4.7], "spread": [4.1, 3.4, 2.8, 2.4]}}, "log10_reverse_rate_constant_per_second": {"r²SCAN+rVV10": [4.0, 5.7, 6.8, 7.6], "rev-vdW-DF2": [3.7, 5.4, 6.6, 7.4], "optB88-vdW": [3.0, 4.8, 6.1, 7.0], "HSE06-D3(BJ)": [3.9, 5.6, 6.7, 7.6], "ωB97M-V": [2.0, 4.0, 5.4, 6.4], "spread": [2.0, 1.7, 1.4, 1.2]}, "desorption_of_its_by_product": {"log10_prefactor_per_second_at_250_C": 17.3, "arrhenius_activation_energy_eV_at_250_C": {"r²SCAN+rVV10": 1.48, "rev-vdW-DF2": 1.28, "optB88-vdW": 1.5, "HSE06-D3(BJ)": 1.48, "ωB97M-V": 1.64}, "log10_rate_constant_per_second": {"r²SCAN+rVV10": [-0.4, 3.0, 5.3, 6.9], "rev-vdW-DF2": [1.9, 4.9, 6.9, 8.3], "optB88-vdW": [-0.7, 2.8, 5.1, 6.7], "HSE06-D3(BJ)": [-0.4, 3.0, 5.3, 6.9], "ωB97M-V": [-2.3, 1.4, 4.0, 5.8], "spread": [4.2, 3.5, 2.9, 2.5]}}, "log10_rate_per_site_per_second": {"r²SCAN+rVV10": [-3.7, 0.5, 3.4, 5.3], "rev-vdW-DF2": [0.6, 3.9, 5.8, 7.0], "optB88-vdW": [-1.7, 2.1, 4.5, 6.2], "HSE06-D3(BJ)": [-2.7, 1.3, 4.0, 5.9], "ωB97M-V": [-6.1, -1.4, 1.7, 3.9], "spread": [6.7, 5.3, 4.1, 3.1]}}]}, "notes_on_the_results": {"doubts": ["The layer is crowded, in that its weakest molecule gains 0.3 eV less than a lone one in r²SCAN+rVV10. Any one molecule's loss can relieve that, so a fast loss may only thin the layer."]}, "run_times": ["r²SCAN+rVV10 relaxation, with the learned potential PET-MAD choosing the steps, 2 runs (122 to 130 atoms): 47 to 102 s each on 16 vCPUs (AMD EPYC, Intel Xeon).", "r²SCAN+rVV10 single point, with a search for lower electronic states, 6 runs (122 to 130 atoms): 170 to 638 s each on 16 vCPUs (AMD EPYC, Intel Xeon).", "search for the step's paths with the learned potential PET-MAD and D3(BJ) (130 atoms): 1,700 s on 32 vCPUs (AMD EPYC).", "r²SCAN+rVV10 search for saddles and their ends in the DFT code, with the learned potential PET-MAD choosing the steps (130 atoms): 642 s on 16 vCPUs (AMD EPYC).", "r²SCAN+rVV10 relaxation of a molecule in the DFT code, with the learned potential PET-MAD choosing the steps (8 atoms): 88 s on 8 vCPUs (Intel Xeon).", "r²SCAN+rVV10 single point of a molecule in the DFT code, with a search for lower electronic states (8 atoms): 52 s on 8 vCPUs (Intel Xeon).", "rev-vdW-DF2 single point of a molecule in the DFT code, with a search for lower electronic states (8 atoms): 16 s on 8 vCPUs (AMD EPYC).", "optB88-vdW single point of a molecule in the DFT code, with a search for lower electronic states (8 atoms): 165 s on 8 vCPUs (Intel Xeon).", "HSE06-D3(BJ) single point of a molecule in the DFT code, with a search for lower electronic states (8 atoms): 199 s on 8 vCPUs (Intel Xeon).", "ωB97M-V single point of a molecule in the DFT code, with a search for lower electronic states (8 atoms): 492 s on 8 vCPUs (Intel Xeon).", "rev-vdW-DF2 single point, with a search for lower electronic states (130 atoms): 188 s on 16 vCPUs (Intel Xeon).", "optB88-vdW single point, with a search for lower electronic states (130 atoms): 110 s on 16 vCPUs (Intel Xeon).", "HSE06-D3(BJ) single point, with a search for lower electronic states (130 atoms): 819 s on 16 vCPUs (Intel Xeon).", "ωB97M-V single point, with a search for lower electronic states (130 atoms): 3,309 s on 16 vCPUs (Intel Xeon).", "rev-vdW-DF2 single points on 3 structures in the DFT code, with a search for lower electronic states (130 atoms): 154 s on 16 vCPUs (AMD EPYC).", "optB88-vdW single points on 3 structures in the DFT code, with a search for lower electronic states (130 atoms): 550 s on 16 vCPUs (Intel Xeon).", "HSE06-D3(BJ) single points on 3 structures in the DFT code, with a search for lower electronic states (130 atoms): 3,539 s on 16 vCPUs (Intel Xeon).", "ωB97M-V single points on 3 structures in the DFT code, with a search for lower electronic states (130 atoms): 5,284 s on 16 vCPUs (AMD EPYC).", "r²SCAN+rVV10 force constants by finite differences in the DFT code, 4 runs (122 to 130 atoms): 276 to 3,106 s each on 16 vCPUs (AMD EPYC, Intel Xeon).", "r²SCAN+rVV10 force constants by finite differences in the DFT code (8 atoms): 218 s on 8 vCPUs (Intel Xeon)."]}